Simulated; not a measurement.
{"formula": "Mn2Si", "space_group": "Immm", "property": "orbital make-up of the electronic states", "method": {"name": "r²SCAN, with Löwdin's projections of the states", "program": "our DFT code", "known_error": "In our tests on 61 crystals, our DFT code and VASP agreed within 0.05 eV on a centre and 1 point on a share nine times in ten, but another choice of orbitals often changes a share by 10 to 60% of itself, and typically moves a centre by 0.1 eV, or by 0.3 for an early metal's d and 0.7 for a metal's p."}, "notes": ["Our DFT code projects the states on free atoms' orbitals, made orthogonal by Löwdin's method, and our own script averages over energy, so counts and shares are approximate.", "A shell's centre is the mean energy of the middle 80% of its filled states, over all its element's atoms, and its marks are the means around their 10% and 90% points. Its count includes its share of the bonds, so a formally empty shell has one too.", "Energies are from the Fermi level, and states are counted down to −12 eV, or −17 for Si 3p. A shell may have gaps between its marks, so its centre is a mean and needn't be a level. Weight in a distant band can pull a mark far out, and the centre too.", "Densities of states are of both spins, and are converged to about 5%, except beside narrow peaks and in dips. Those at the Fermi level are averaged over about 0.1 eV, so beside a steep edge they take in its tail.", "The rest of the states lies in shells that aren't named, such as most elements' outer s, or in no orbital, as between the atoms. Most metals' empty p shells aren't projected on, so their neighbours' counts and shares take in part of that weight.", "The remaining notes are on the crystal's structure and ground state.", "r²SCAN can give a metal moments that are too large, or that the real one lacks, and can choose the wrong order.", "r²SCAN's large moments on Mn made several metals' volumes over 5% too large in our tests."], "caution": "The crystal's structure or ground state is in some doubt; see the notes after the results.", "structure": {"cell": {"a": 2.789, "b": 3.578, "c": 7.626}, "sites": [["Mn", "4i", 0, 0, 0.3372], ["Si", "2a", 0, 0, 0]], "relaxed_in": "r²SCAN", "starting_structure": "a calculated one from the Alexandria database"}, "values": {"filled_shells": {"Mn 3d": {"electrons_per_atom": 5.8, "centre_eV": -2.97, "lower_mark_eV": -5.0, "upper_mark_eV": -0.9}, "Si 3p": {"electrons_per_atom": 3.2, "centre_eV": -4.45, "lower_mark_eV": -7.7, "upper_mark_eV": -1.3}}, "states_at_the_fermi_level_per_eV_per_atom": 0.49, "mean_states_per_eV_per_atom_in_ranges_from_the_fermi_level": {"−1.5 to 0 eV": 0.61, "−0.3 to 0 eV": 0.48, "0 to 0.3 eV": 0.6, "0 to 1.5 eV": 0.88}, "shares_at_the_fermi_level_percent": {"Mn 3d": 74, "Si 3p": 9, "the rest": 17}, "states_at_the_fermi_level_per_eV_per_atom_of_its_element": {"Mn 3d": 0.54, "Si 3p": 0.13}}, "ground_state": {"method": "r²SCAN", "program": "our DFT code", "energy_above_hull_meV_per_atom": 128, "magnetic_order": "antiferromagnetic"}, "notes_on_the_results": {"notes": ["Within 1.5 eV of the Fermi level the density of states, per eV and atom and averaged over about 0.1 eV, is highest (1.37) at +1.35 eV. Within 1.5 eV of the Fermi level it is lowest (0.47) at −0.15 eV.", "The remaining notes are on the crystal's structure and ground state.", "The crystal's relaxation began in space group C2/m with 6 atoms in the primitive cell, and ended within 0.03 Å of the higher symmetry of space group Immm.", "Another structure of this formula, one built by analogy with a form of Ni₂Si, in space group Pnma, lies 50 meV per atom below the crystal.", "In its magnetic order, a distortion strains the crystal by up to 1.8% and shifts atoms by up to 0.01 Å, which is averaged out in the structure that is given."]}, "run_times": {"this_property": ["Our DFT code, r²SCAN single point with density of states (12 atoms, 378 k-points, 2,080-point k-mesh for the density of states, spin-polarised): 2.6 min on 16 vCPUs (AMD EPYC)."]}}